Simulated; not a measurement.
{"formula": "Y2MoO6", "space_group": "I4_1/acd", "property": "band gap under pressure", "method": {"name": "r²SCAN, from cells of slightly less and more volume with the shape and atoms relaxed, at 0 K", "program": "dft", "known_error": "In our tests of r²SCAN on nine mostly stiff crystals without moments, the gap's dE/d ln V was on average 1.0 eV from the measured one and its dE/dP 7 meV per GPa, though a soft crystal's error per GPa can be many times that."}, "notes": ["The remaining notes are on the crystal's structure and ground state.", "The gap in r²SCAN is typically 20 to 30% too narrow, by our tests."], "caution": "The crystal's structure or ground state is in some doubt; see the notes after the results.", "structure": {"origin_choice": 2, "cell": {"a": 5.474, "c": 30.93}, "sites": [["Y", "16d", 0, 0.25, 0.0366], ["Mo", "8a", 0, 0.25, 0.375], ["O", "16e", 0.2424, 0, 0.25], ["O", "32g", 0.1738, 0.0716, 0.8377]], "relaxed_in": "r²SCAN", "starting_structure": "a guess, made by putting other elements into another crystal's structure, and relaxing or resizing it with learned potentials"}, "values": {"gap_slope_with_pressure_meV_per_GPa": -49.5, "gap_slope_with_log_volume_eV": 6.06, "least_direct_gap_slope_with_log_volume_eV": 5.45, "hydrostatic_bulk_modulus_GPa": 122}, "ground_state": {"method": "r²SCAN", "program": "dft", "energy_above_hull_meV_per_atom": 18, "band_gap_eV": 2.72, "magnetic_order": "none"}, "notes_on_the_results": {"notes": ["With 2% less and more volume (steps of 0.02 in ln V), and the shape and atoms relaxed, the pressure changes by +2.57 and −2.33 GPa, which is a bulk modulus of 122 GPa. Each 1% of volume changes a by 0.38% and c by 0.25%.", "The r²SCAN gap changes by −120 meV when squeezed and by +122 meV when stretched, so dE/d ln V is 6.06 eV and dE/dP is −49.5 meV per GPa.", "The least direct gap changes by −111 meV when squeezed and by +107 meV when stretched, so its dE/d ln V is 5.45 eV and its dE/dP is −44.5 meV per GPa.", "The remaining notes are on the crystal's structure and ground state.", "The crystal lies 18 meV per atom above another structure of this formula, a measured one (COD 1533443) in space group C2/c."]}, "run_times": {"this_property": ["r²SCAN relaxation in a fixed cell, 5 runs (36 atoms, 100 k-points): from 14 s (1 step) to 33 s (5 steps) on 16 vCPUs (AMD EPYC), summing to 1.8 min.", "r²SCAN single point with band energies, 3 runs (36 atoms, 25 k-points, bands at 30 k-points): 11 to 14 s each on 16 vCPUs (AMD EPYC), summing to 37 s.", "Together these used 38 vCPU-minutes."]}}